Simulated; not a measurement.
{"property": "energy of a planar fault in a random alloy", "host": "GaP", "host_structure": "zinc-blende", "alloy": "none", "fault": "intrinsic stacking fault on (1 1 1)", "series": ["The intrinsic stacking fault on (1 1 1) in zinc-blende Ga(1−x)Al(x)P", "The intrinsic stacking fault on (1 1 1) in zinc-blende GaP with a guest on a twelfth of the sites of Ga"], "definition": "The energy is the excess over the same cell before it slips, for each unit of area. This is a pure end of the alloys' series, in their cell and settings, which are less converged than those of a pure crystal's own record.", "method": "r²SCAN, with plane waves and PAW, in a leaning periodic cell of 144 atoms with no vacuum, and one fault in its 19 Å. Its volume and atoms were relaxed. After each slip the atoms and the cell's height relaxed again. The plane waves faded out smoothly about a cutoff of 360 eV, with Gaussian smearing of 0.02 eV, and energies are taken to zero width. It was relaxed on 2×2×1 k-points, and its energy is on 3×3×2. The DFT code's search for lower electronic states ran on each final structure, and included magnetic ones. HSE06 and PBEsol repeated it as single points on r²SCAN's structures, at 300 and 300 eV. The structures were scaled by 0.998 for PBEsol, which brings the pure host to that functional's own volume. HSE06 took the coarser mesh, and its energies add r²SCAN's change from that to the finer one. There is no spin–orbit coupling, and no vibration or temperature.", "known_errors": "The changes from the pure host missed their check against six measured alloys, of Cu, Ag, Ni and Ge. All fell, as measured, but five fell too far, and the median error was 91% (19 mJ/m²). In Cu that can take the energy below zero, where the measured ones stay positive. The one semiconductor was GeSi, whose measured change is within its own error. Real alloys needn't be random. Denser k-meshes moved three metallic alloys' energies by about 2 mJ/m² or less, which is up to a third of a small one. Six pure metals in this short cell were within 3 mJ/m² of their own records, which is 16% for Ag. Dilute cells from different seeds can be alike, and then understate the error.", "fault_energy_mJ_per_m2": {"r2SCAN": 47.0, "HSE06": 39.4, "PBEsol": 38.6}, "agreement": "The methods agree on the sign. They span 8.4, or 20% of their mean size.", "at_the_fault_r2SCAN": {"on_the_coarser_mesh_mJ_per_m2": 45.5, "expansion_along_the_normal_ang": 0.032, "bonds_across_a_plane": {"Ga–P": {"count": 36.0, "mean_ang": 2.364}}}, "before_the_slip_r2SCAN": {"a_ang": 5.452, "a_over_the_host's": 1.0, "bonds_in_the_cell": {"Ga–P": {"count": 288.0, "mean_ang": 2.361}}, "mean_bader_charges_e": {"Ga": 0.92, "P": -0.92}, "cell_ang": [[11.566, -6.677, 0.0], [0.0, 13.355, 0.0], [0.0, 0.0, 18.887]], "atoms_ang": ["Ga 1.928 1.113 0.393", "Ga 3.855 4.452 0.393", "Ga 5.783 1.113 0.393", "Ga 7.710 4.452 0.393", "Ga 9.638 1.113 0.393", "Ga 0.000 11.129 0.393", "Ga 1.928 7.790 0.393", "Ga 3.855 -2.226 0.393", "Ga 5.783 7.790 0.393", "Ga 7.710 -2.226 0.393", "Ga 9.638 -5.565 0.393", "Ga 0.000 4.452 0.393", "P 1.928 1.113 2.754", "P 3.855 4.452 2.754", "P 5.783 1.113 2.754", "P 7.710 4.452 2.754", "P 9.638 1.113 2.754", "P 0.000 11.129 2.754", "P 1.928 7.790 2.754", "P 3.855 -2.226 2.754", "P 5.783 7.790 2.754", "P 7.710 -2.226 2.754", "P 9.638 -5.565 2.754", "P 0.000 4.452 2.754", "Ga 3.855 2.226 3.541", "Ga 5.783 5.565 3.541", "Ga 7.710 2.226 3.541", "Ga 9.638 5.565 3.541", "Ga 0.000 8.903 3.541", "Ga 1.928 -1.113 3.541", "Ga 3.855 8.903 3.541", "Ga 5.783 -1.113 3.541", "Ga 7.710 -4.452 3.541", "Ga 9.638 -1.113 3.541", "Ga 0.000 2.226 3.541", "Ga 1.928 5.565 3.541", "P 3.855 2.226 5.902", "P 5.783 5.565 5.902", "P 7.710 2.226 5.902", "P 9.638 5.565 5.902", "P 0.000 8.903 5.902", "P 1.928 -1.113 5.902", "P 3.855 8.903 5.902", "P 5.783 -1.113 5.902", "P 7.710 -4.452 5.902", "P 9.638 -1.113 5.902", "P 0.000 2.226 5.902", "P 1.928 5.565 5.902", "Ga 0.000 0.000 6.689", "Ga 1.928 3.339 6.689", "Ga 3.855 0.000 6.689", "Ga 5.783 3.339 6.689", "Ga 7.710 0.000 6.689", "Ga 9.638 3.339 6.689", "Ga 0.000 6.677 6.689", "Ga 1.928 10.016 6.689", "Ga 3.855 6.677 6.689", "Ga 5.783 -3.339 6.689", "Ga 7.710 6.677 6.689", "Ga 9.638 -3.339 6.689", "P 0.000 0.000 9.050", "P 1.928 3.339 9.050", "P 3.855 0.000 9.050", "P 5.783 3.339 9.050", "P 7.710 0.000 9.050", "P 9.638 3.339 9.050", "P 0.000 6.677 9.050", "P 1.928 10.016 9.050", "P 3.855 6.677 9.050", "P 5.783 -3.339 9.050", "P 7.710 6.677 9.050", "P 9.638 -3.339 9.050", "Ga 1.928 1.113 9.837", "Ga 3.855 4.452 9.837", "Ga 5.783 1.113 9.837", "Ga 7.710 4.452 9.837", "Ga 9.638 1.113 9.837", "Ga 0.000 11.129 9.837", "Ga 1.928 7.790 9.837", "Ga 3.855 -2.226 9.837", "Ga 5.783 7.790 9.837", "Ga 7.710 -2.226 9.837", "Ga 9.638 -5.565 9.837", "Ga 0.000 4.452 9.837", "P 1.928 1.113 12.198", "P 3.855 4.452 12.198", "P 5.783 1.113 12.198", "P 7.710 4.452 12.198", "P 9.638 1.113 12.198", "P 0.000 11.129 12.198", "P 1.928 7.790 12.198", "P 3.855 -2.226 12.198", "P 5.783 7.790 12.198", "P 7.710 -2.226 12.198", "P 9.638 -5.565 12.198", "P 0.000 4.452 12.198", "Ga 3.855 2.226 12.985", "Ga 5.783 5.565 12.985", "Ga 7.710 2.226 12.985", "Ga 9.638 5.565 12.985", "Ga 0.000 8.903 12.985", "Ga 1.928 -1.113 12.985", "Ga 3.855 8.903 12.985", "Ga 5.783 -1.113 12.985", "Ga 7.710 -4.452 12.985", "Ga 9.638 -1.113 12.985", "Ga 0.000 2.226 12.985", "Ga 1.928 5.565 12.985", "P 3.855 2.226 15.345", "P 5.783 5.565 15.345", "P 7.710 2.226 15.345", "P 9.638 5.565 15.345", "P 0.000 8.903 15.345", "P 1.928 -1.113 15.345", "P 3.855 8.903 15.345", "P 5.783 -1.113 15.345", "P 7.710 -4.452 15.345", "P 9.638 -1.113 15.345", "P 0.000 2.226 15.345", "P 1.928 5.565 15.345", "Ga 0.000 0.000 16.132", "Ga 1.928 3.339 16.132", "Ga 3.855 0.000 16.132", "Ga 5.783 3.339 16.132", "Ga 7.710 0.000 16.132", "Ga 9.638 3.339 16.132", "Ga 0.000 6.677 16.132", "Ga 1.928 10.016 16.132", "Ga 3.855 6.677 16.132", "Ga 5.783 -3.339 16.132", "Ga 7.710 6.677 16.132", "Ga 9.638 -3.339 16.132", "P 0.000 0.000 18.493", "P 1.928 3.339 18.493", "P 3.855 0.000 18.493", "P 5.783 3.339 18.493", "P 7.710 0.000 18.493", "P 9.638 3.339 18.493", "P 0.000 6.677 18.493", "P 1.928 10.016 18.493", "P 3.855 6.677 18.493", "P 5.783 -3.339 18.493", "P 7.710 6.677 18.493", "P 9.638 -3.339 18.493"]}, "run_times": ["r²SCAN relaxation of the perfect crystal, in the DFT code (2 atoms): 7 s on 8 vCPUs (AMD EPYC).", "r²SCAN relaxation and single point of the perfect alloy, in the DFT code (144 atoms): 484 s on 16 vCPUs (Intel Xeon).", "r²SCAN relaxation and single point of the alloy, slipped on one plane, in the DFT code (144 atoms): 380 s on 16 vCPUs (AMD EPYC).", "HSE06 single points on r²SCAN's structures, in the DFT code (144 atoms): 307 s on 32 vCPUs (AMD EPYC).", "PBEsol search for the perfect crystal's volume, in the DFT code (2 atoms): 5 s on 8 vCPUs (AMD EPYC).", "PBEsol single points on r²SCAN's structures, in the DFT code, 2 runs (144 atoms): 89 to 217 s each on 16 vCPUs (Intel Xeon)."]}